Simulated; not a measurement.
{"formula": "Ni3TeO6", "space_group": "R3", "property": "the elastic constants, and the bulk, shear and Young's moduli, in a hybrid", "method": {"name": "small strains in a hybrid, starting from the crystal as relaxed in HSEsol", "program": "dft", "run_in": "HSEsol", "as_run": ["The DFT code strained the relaxed crystal in HSEsol. Its stresses aren't corrected for its coarse k-mesh, since we make no such correction for a magnetic insulator."], "in_general": "The crystal is strained slightly along each independent direction, in the hybrid that relaxed it and its own magnetic order. Each cell's atoms are relaxed on a coarse k-mesh, and r²SCAN's change of stress on a fine one corrects for that, except in a magnetic or correlated insulator, or where a strain nearly closes r²SCAN's gap. The moduli are Hill's means at 0 K. The DFT code relaxes the crystal and each strained cell's atoms, and gives the stresses. Our own scripts combine them and fit the constants."}, "notes": ["The DFT code strained the relaxed crystal in HSEsol. Its stresses aren't corrected for its coarse k-mesh, since we make no such correction for a magnetic insulator."], "structure": {"cell": {"a": 5.054, "c": 13.649}, "sites": [["Ni", "3a", 0, 0, 0], ["Ni", "3a", 0, 0, 0.2018], ["Ni", "3a", 0, 0, 0.4935], ["Te", "3a", 0, 0, 0.6937], ["O", "9b", 0.0305, 0.6909, 0.7637], ["O", "9b", 0.0404, 0.3704, 0.2691]], "relaxed_in": "HSEsol", "starting_structure": "a measured one from the Crystallography Open Database"}, "values": {"bulk_modulus_in_GPa": 197, "shear_modulus_in_GPa": 93, "Young's_modulus_in_GPa": 240}, "notes_on_the_results": {"notes": ["Elastic constants in GPa (atoms relaxed under strains of about 1%, x along a and y in the plane of a and b): C₁₁ = 336, C₁₂ = 151, C₁₃ = 129, C₃₃ = 293, C₄₄ = 93.1, C₁₄ = 3.3, C₁₅ = 0.5.", "A polycrystal, by Hill's mean: bulk modulus 197 GPa, shear modulus 92.7 GPa, Young's modulus 240 GPa, Poisson's ratio 0.30."]}, "run_times": {"this_calculation": ["HSEsol relaxation in a fixed cell for the elastic constants, 5 runs (20 atoms, 32 k-points, spin-polarised): from 4.9 min (4 steps) to 17 min (6 steps) on 16 vCPUs (AMD EPYC), summing to 60 min."]}}